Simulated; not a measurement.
{"material": "amorphous SiO₂/largely crystalline HfO₂ with an oxide layer of 50% V and 50% W", "family": "dipole layers between amorphous silica and largely crystalline hafnia", "design": {"dopant": "V", "codopant": "W", "share": 50}, "added_cations_1e14_per_cm2": {"V": 3.63, "W": 3.63}, "method": "Learned potentials made this structure. NEP89 quenched the two films, and PET-MAD relaxed them, and then, with every mass set to 25 u, melted the middle of the stack at 5000 K, held it at 3200 K for 4.5 ps, cooled it to 1400 K in 9 ps and then to 100 K, and relaxed it. r²SCAN at 500 eV (PAW, Γ point, dipole correction) then relaxed it for up to 12 steps, towards 0.12 eV/Å. Atoms tagged 0 stayed where the potentials put them, and those tagged 2 moved as one body. The undoped stacks' and crystalline oxides' values were calculated beforehand in the DFT code, with the same PAW files. A threshold shift is the vacuum step of a blank, which is the same stack with a layer of HfO₂, less this stack's. Each film's order is measured by the strongest Bragg peak of its outermost 12 cations, which is 1 in a perfect crystal. With only that many atoms, even a glass has a sizeable peak by chance. They are mostly atoms that are held during the melt, so either film can be less ordered nearer the layer. A cell counts only if a chain of bonds to oxygen joins the silica to the hafnia. By our own rule, a bond is within 1.25 times the sum of two covalent radii, or 3.1 Å for Ag, Cd, Hg, Tl, Pb, Bi and Po. This test wasn't applied to the blank's cells, or to those of the check against measurements.", "check_against_measurements": "This method missed its check: for six elements, differences between mean shifts were 0.32 V off, where 0.25 was allowed and predicting no change gives 0.44. That supports a large change's direction, and not its size. The other quantities are unchecked. No measured shift was compared for V. No measured shift was compared for W.", "limits": "There is no silicon channel, gate metal or fixed charge, and the layer was put at the interface by hand. The potentials have no explicit long-range electrostatics. PET-MAD's energies favour large dipoles more than r²SCAN's do, so it probably exaggerates differences between layers. The slab's free faces can set its gap. The melt's height is fixed by an assumed volume for each oxide, which the added thickness mostly repeats.", "zero_of_the_shifts": "The blank only adds HfO₂ to HfO₂, which should shift nothing, yet its vacuum step lies 0.26 ± 0.05 V from that of the stack with no layer, for an unknown cause. So the zero of these shifts is unsure by about that much, and those from the blank were mostly more negative than the measured ones. This layer's mean shift is negative from the blank and positive from the stack with no layer, so the calculation doesn't show which way it moves a threshold.", "threshold_shift_of_all_cells_V": {"mean": -0.227, "standard_error": 0.069, "cells": 107, "mean_from_the_stack_with_no_layer": 0.031}, "r2SCAN": {"vacuum_step_hafnia_less_silica_eV": -2.18, "slab_gap_eV": 1.617, "highest_filled_state_shares": {"Si": 0.02, "O": 0.95, "Hf": 0.01, "V": 0.01, "W": 0.02}, "lowest_empty_state_shares": {"Si": 0.0, "O": 0.27, "Hf": 0.02, "V": 0.7, "W": 0.01}, "threshold_shift_V": 0.564, "largest_force_left_eV_per_angstrom": 0.1, "dopants": {"V": {"effective_coordination_number": 4.27, "oxygen_bond_angstrom": 1.764, "share_of_its_oxygens_on_Si": 0.11, "share_of_its_oxygens_on_Hf": 0.61}, "W": {"effective_coordination_number": 4.78, "oxygen_bond_angstrom": 1.856, "share_of_its_oxygens_on_Si": 0.21, "share_of_its_oxygens_on_Hf": 0.37}}, "strongest_Bragg_peak_of_the_outermost": {"Hf": 1.0, "Si": 0.68}, "fewest_bonds_to_cut_to_part_the_films": 6, "Si_O_Si_bridges": 45, "oxygens_on_one_Si": 6, "O_O_bonds": 0}, "structure_from_the_learned_potentials": {"cell_angstrom": [10.5, 10.5, 30.0], "elements": "Si O Si O O O O O O Si O O O O Si Si O Si O Si O O O O Si O Si Si O O Si O O Si Si Si O O O Si O Si O O O Si Si Si Si O O O O O O O O O O O Si Si O O Si O O Si O O O O Hf O O O O O O O O O O O Hf Hf Hf O Hf O O O O O Hf Hf O O Hf O Hf O O O Hf O O O O Hf Hf O O Hf O O O O Hf Hf O O Hf Hf O O Hf O O Hf O O O Hf Hf O O O Hf O Hf O Hf O O O V W O O O O W O V O O O O O O O W O O O O O V W O V O O", "tags": "111010101100101011100001100001100000100110101101111001101110001000011100111121222112111212221112212122221211222122212111211211122111122112212222111111111111111111111111111111", "positions_angstrom": [[6.693, 9.114, 10.768], [10.391, 1.123, 10.225], [1.691, 8.666, 10.64], [9.895, 1.526, 6.093], [4.049, 4.789, 17.823], [2.95, 8.216, 5.371], [5.477, 8.493, 9.922], [3.954, 6.67, 8.796], [5.896, 1.822, 12.129], [1.876, 0.686, 12.714], [7.539, 0.433, 5.325], [5.524, 9.154, 5.296], [3.098, 4.605, 11.479], [8.316, 4.594, 7.737], [7.569, 6.394, 11.356], [4.426, 3.384, 8.619], [3.005, 1.816, 12.25], [7.228, 4.376, 8.972], [1.91, 2.666, 10.19], [0.412, 2.685, 6.636], [1.203, 8.597, 7.282], [1.874, 0.763, 8.261], [1.94, 2.366, 6.22], [7.246, 5.674, 9.934], [9.935, 4.786, 12.484], [10.326, 4.081, 6.071], [7.068, 9.426, 5.766], [8.041, 10.284, 8.366], [0.317, 2.795, 8.265], [7.77, 7.966, 11.034], [3.162, 3.007, 11.131], [9.375, 7.399, 7.317], [2.1, 6.208, 6.865], [9.219, 7.242, 5.699], [4.06, 9.236, 6.026], [2.875, 1.327, 7.071], [7.398, 0.579, 14.334], [3.12, 4.274, 8.291], [8.546, 5.795, 5.374], [9.922, 1.854, 11.615], [6.147, 9.724, 12.16], [1.636, 7.568, 6.093], [6.437, 6.287, 12.523], [5.764, 4.244, 8.266], [9.951, 3.47, 11.538], [7.196, 2.626, 11.538], [8.265, 1.59, 6.202], [4.18, 8.263, 9.026], [1.96, 5.764, 11.207], [4.473, 2.898, 10.173], [7.48, 10.215, 9.861], [0.289, 7.352, 5.166], [3.415, 0.221, 6.027], [0.907, 5.379, 12.348], [2.928, 9.018, 9.674], [9.588, 9.929, 8.03], [0.411, 1.382, 12.803], [7.36, 3.074, 9.97], [9.01, 5.946, 11.895], [7.849, 1.303, 7.78], [10.303, 8.498, 8.08], [2.657, 5.803, 8.34], [0.351, 8.396, 9.679], [7.112, 9.356, 7.398], [8.732, 4.411, 6.193], [4.313, 8.902, 7.577], [8.168, 8.371, 5.165], [1.013, 1.754, 9.245], [1.668, 9.912, 11.708], [2.188, 7.353, 11.48], [4.19, 2.051, 7.716], [7.878, 3.098, 5.7], [4.346, 10.02, 18.428], [3.436, 3.335, 20.055], [0.892, 8.448, 20.544], [8.002, 8.194, 16.798], [0.757, 4.193, 24.834], [4.308, 0.984, 21.224], [4.259, 4.194, 24.834], [0.758, 9.442, 24.835], [9.51, 1.784, 22.825], [6.082, 0.708, 19.116], [0.597, 9.111, 17.396], [7.759, 9.441, 24.834], [7.656, 9.893, 19.573], [6.862, 6.636, 17.109], [5.935, 7.396, 20.68], [4.26, 9.442, 24.834], [2.591, 7.426, 20.724], [6.009, 9.759, 23.015], [6.007, 1.786, 22.825], [9.51, 9.759, 23.014], [7.815, 5.85, 21.163], [7.704, 8.418, 20.993], [0.555, 10.027, 19.119], [2.508, 8.292, 24.405], [4.255, 7.002, 24.772], [4.4, 5.747, 21.114], [9.51, 3.042, 24.407], [3.52, 9.533, 16.602], [4.259, 5.627, 23.304], [7.761, 4.193, 24.835], [7.761, 7.0, 24.775], [4.26, 1.752, 24.782], [9.43, 7.236, 20.601], [2.508, 4.511, 23.016], [4.264, 8.405, 21.059], [0.977, 3.189, 20.66], [9.51, 4.506, 23.012], [6.009, 3.042, 24.408], [9.51, 8.291, 24.406], [7.62, 0.563, 21.221], [0.759, 7.0, 24.779], [4.26, 0.38, 23.309], [2.503, 7.038, 22.821], [0.653, 5.81, 21.155], [0.76, 1.751, 24.78], [2.655, 0.079, 19.4], [7.598, 4.68, 19.463], [9.793, 7.596, 17.393], [2.511, 1.789, 22.826], [5.804, 3.62, 19.627], [9.661, 2.178, 20.68], [2.509, 3.044, 24.409], [0.691, 0.669, 21.146], [5.886, 6.043, 19.092], [2.451, 1.666, 20.718], [6.01, 4.51, 23.016], [6.01, 7.035, 22.823], [6.093, 1.889, 20.726], [8.35, 6.566, 18.813], [9.62, 4.048, 19.393], [9.283, 0.754, 19.282], [7.76, 0.377, 23.307], [0.758, 5.629, 23.305], [4.341, 1.188, 17.18], [6.006, 8.726, 18.981], [7.759, 1.75, 24.777], [0.76, 0.379, 23.308], [0.2, 6.336, 18.862], [7.761, 5.626, 23.305], [9.512, 7.035, 22.823], [6.009, 8.292, 24.405], [2.51, 9.763, 23.017], [2.643, 5.839, 19.391], [9.63, 4.506, 14.06], [6.474, 4.966, 13.769], [8.734, 4.364, 15.722], [9.606, 5.945, 16.263], [4.847, 9.857, 14.55], [2.167, 2.027, 16.049], [7.38, 3.522, 14.926], [3.396, 6.592, 17.576], [7.847, 3.067, 20.798], [1.016, 2.648, 17.1], [4.971, 4.63, 14.047], [8.371, 1.528, 11.848], [2.039, 6.587, 16.549], [9.363, 8.768, 19.178], [4.793, 1.716, 14.594], [3.264, 8.08, 18.698], [1.59, 5.786, 9.589], [5.926, 0.523, 13.516], [9.88, 3.063, 16.415], [1.428, 4.074, 18.006], [7.275, 3.943, 12.447], [7.212, 5.905, 15.215], [0.901, 1.548, 18.335], [4.325, 4.667, 19.572], [3.676, 0.557, 15.557], [4.898, 7.049, 16.667], [0.697, 4.823, 19.526], [2.342, 0.257, 14.204], [7.614, 4.585, 17.384]]}, "structure_after_r2SCAN": {"cell_angstrom": [10.5, 10.5, 30.0], "elements": "Si O Si O O O O O O Si O O O O Si Si O Si O Si O O O O Si O Si Si O O Si O O Si Si Si O O O Si O Si O O O Si Si Si Si O O O O O O O O O O O Si Si O O Si O O Si O O O O Hf O O O O O O O O O O O Hf Hf Hf O Hf O O O O O Hf Hf O O Hf O Hf O O O Hf O O O O Hf Hf O O Hf O O O O Hf Hf O O Hf Hf O O Hf O O Hf O O O Hf Hf O O O Hf O Hf O Hf O O O V W O O O O W O V O O O O O O O W O O O O O V W O V O O", "tags": "111010101100101011100001100001100000100110101101111001101110001000011100111121222112111212221112212122221211222122212111211211122111122112212222111111111111111111111111111111", "positions_angstrom": [[6.732, 9.071, 10.726], [10.369, 1.092, 10.182], [1.662, 8.648, 10.615], [9.895, 1.526, 6.093], [3.951, 4.489, 17.478], [2.95, 8.216, 5.371], [5.457, 8.514, 9.934], [3.954, 6.67, 8.796], [5.894, 1.703, 12.07], [1.856, 0.683, 12.634], [7.539, 0.433, 5.325], [5.524, 9.154, 5.296], [3.078, 4.604, 11.467], [8.316, 4.594, 7.737], [7.55, 6.358, 11.299], [4.426, 3.384, 8.619], [3.004, 1.81, 12.238], [7.236, 4.319, 8.94], [1.9, 2.645, 10.192], [0.412, 2.685, 6.636], [1.203, 8.597, 7.282], [1.874, 0.763, 8.261], [1.94, 2.366, 6.22], [7.27, 5.601, 9.909], [9.913, 4.723, 12.375], [10.326, 4.081, 6.071], [7.068, 9.426, 5.766], [8.041, 10.284, 8.366], [0.317, 2.795, 8.265], [7.802, 7.906, 10.919], [3.152, 3.006, 11.122], [9.375, 7.399, 7.317], [2.1, 6.208, 6.865], [9.219, 7.242, 5.699], [4.06, 9.236, 6.026], [2.875, 1.327, 7.071], [7.439, 0.525, 14.356], [3.12, 4.274, 8.291], [8.546, 5.795, 5.374], [9.91, 1.858, 11.547], [6.291, 9.62, 12.179], [1.636, 7.568, 6.093], [6.348, 6.291, 12.401], [5.764, 4.244, 8.266], [9.926, 3.468, 11.357], [7.152, 2.547, 11.442], [8.265, 1.59, 6.202], [4.175, 8.26, 9.018], [1.944, 5.763, 11.194], [4.472, 2.907, 10.178], [7.49, 10.217, 9.865], [0.289, 7.352, 5.166], [3.415, 0.221, 6.027], [0.871, 5.35, 12.312], [2.906, 8.984, 9.66], [9.588, 9.929, 8.03], [0.411, 1.422, 12.743], [7.355, 2.974, 9.881], [8.948, 5.912, 11.944], [7.849, 1.303, 7.78], [10.303, 8.498, 8.08], [2.657, 5.803, 8.34], [0.324, 8.366, 9.674], [7.112, 9.356, 7.398], [8.732, 4.411, 6.193], [4.313, 8.902, 7.577], [8.168, 8.371, 5.165], [1.005, 1.743, 9.232], [1.621, 9.93, 11.626], [2.146, 7.351, 11.491], [4.19, 2.051, 7.716], [7.878, 3.098, 5.7], [4.259, 9.684, 18.183], [3.32, 3.044, 19.684], [0.824, 8.146, 20.231], [7.944, 8.008, 16.55], [0.674, 3.904, 24.475], [4.218, 0.706, 20.85], [4.175, 3.904, 24.475], [0.674, 9.153, 24.476], [9.426, 1.495, 22.466], [6.01, 0.354, 18.786], [0.539, 8.862, 17.06], [7.675, 9.152, 24.475], [7.6, 9.578, 19.185], [6.768, 6.466, 16.884], [5.87, 7.097, 20.332], [4.176, 9.153, 24.475], [2.528, 7.134, 20.366], [5.926, 9.47, 22.656], [5.923, 1.497, 22.466], [9.426, 9.47, 22.655], [7.712, 5.567, 20.826], [7.62, 8.14, 20.636], [0.488, 9.741, 18.791], [2.424, 8.002, 24.046], [4.172, 6.713, 24.413], [4.275, 5.467, 20.768], [9.426, 2.753, 24.048], [3.494, 9.289, 16.353], [4.176, 5.338, 22.945], [7.677, 3.903, 24.476], [7.678, 6.711, 24.416], [4.176, 1.463, 24.422], [9.359, 6.956, 20.263], [2.425, 4.222, 22.657], [4.21, 8.148, 20.656], [0.884, 2.932, 20.332], [9.426, 4.217, 22.653], [5.926, 2.752, 24.049], [9.426, 8.002, 24.047], [7.564, 0.259, 20.855], [0.675, 6.711, 24.42], [4.177, 0.091, 22.95], [2.419, 6.748, 22.462], [0.567, 5.528, 20.823], [0.676, 1.462, 24.421], [2.549, -0.293, 19.131], [7.492, 4.382, 19.147], [9.733, 7.35, 17.052], [2.427, 1.5, 22.468], [5.698, 3.316, 19.332], [9.577, 1.878, 20.312], [2.425, 2.754, 24.05], [0.588, 0.395, 20.804], [5.776, 5.725, 18.776], [2.356, 1.374, 20.346], [5.926, 4.22, 22.658], [5.926, 6.746, 22.464], [6.024, 1.566, 20.368], [8.244, 6.303, 18.511], [9.525, 3.761, 19.057], [9.19, 0.462, 18.901], [7.676, 0.088, 22.948], [0.675, 5.34, 22.946], [4.181, 0.977, 17.078], [5.963, 8.346, 18.564], [7.675, 1.461, 24.418], [0.677, 0.09, 22.949], [0.096, 6.069, 18.557], [7.678, 5.337, 22.946], [9.428, 6.745, 22.464], [5.925, 8.003, 24.046], [2.426, 9.474, 22.658], [2.545, 5.534, 19.042], [9.561, 4.236, 13.878], [6.348, 4.912, 13.577], [8.615, 4.096, 15.5], [9.527, 5.662, 16.012], [4.923, 9.744, 14.471], [2.065, 1.868, 15.834], [7.232, 3.357, 14.668], [3.286, 6.286, 17.202], [7.765, 2.755, 20.445], [0.873, 2.385, 16.859], [4.84, 4.601, 13.869], [8.371, 1.535, 11.849], [1.944, 6.316, 16.156], [9.327, 8.474, 18.862], [4.75, 1.588, 14.497], [3.154, 7.751, 18.349], [1.581, 5.79, 9.581], [6.001, 0.433, 13.478], [9.717, 2.739, 16.18], [1.308, 3.835, 17.679], [7.128, 3.924, 12.256], [7.15, 5.741, 15.008], [0.877, 1.317, 18.159], [4.218, 4.372, 19.221], [3.652, 0.393, 15.41], [4.788, 6.76, 16.329], [0.596, 4.545, 19.216], [2.321, 0.111, 14.078], [7.49, 4.335, 17.109]]}, "notes_on_the_results": {"note": "This is one small cell. Its step scatters from cell to cell by 0.6 to 1.2 V, depending on the layer, so only the mean of many is a prediction. A state's shares are as the DFT code divides it among the atoms, and another division would give other shares. In 26 of the 107 cells in the mean, cutting 3 bonds or fewer would part the two films. The other 81 have a mean shift of −0.27 ± 0.08 V."}, "run_times": ["melt and quench of 2 cells with the learned potential PET-MAD, 64 runs (174 atoms): 2,150 to 5,982 s each on 4 vCPUs (AMD EPYC, Intel Xeon).", "r²SCAN relaxation, 128 runs (174 atoms): 134 to 1,128 s each on 16 vCPUs (AMD EPYC, Intel Xeon).", "HSE06 single point (174 atoms): 727 s on 16 vCPUs (AMD EPYC)."]}